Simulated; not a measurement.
{"material": "amorphous SiO₂/largely crystalline HfO₂ with an oxide layer of 50% Be and 50% Nb", "family": "dipole layers between amorphous silica and largely crystalline hafnia", "design": {"dopant": "Nb", "codopant": "Be", "share": 50}, "added_cations_1e14_per_cm2": {"Be": 3.63, "Nb": 3.63}, "method": "Learned potentials made this structure. NEP89 quenched the two films, and PET-MAD relaxed them, and then, with every mass set to 25 u, melted the middle of the stack at 5000 K, held it at 3200 K for 4.5 ps, cooled it to 1400 K in 9 ps and then to 100 K, and relaxed it. r²SCAN at 500 eV (PAW, Γ point, dipole correction) then relaxed it for up to 12 steps, towards 0.12 eV/Å. Atoms tagged 0 stayed where the potentials put them, and those tagged 2 moved as one body. The undoped stacks' and crystalline oxides' values were calculated beforehand in the DFT code, with the same PAW files. A threshold shift is the vacuum step of a blank, which is the same stack with a layer of HfO₂, less this stack's.", "check_against_measurements": "This method missed its check: for six elements, differences between mean shifts were 0.32 V off, where 0.25 was allowed and predicting no change gives 0.44. That supports a large change's direction, and not its size. The other quantities are unchecked. No measured shift was compared for Be. No measured shift was compared for Nb.", "limits": "There is no silicon channel, gate metal or fixed charge, and the layer was put at the interface by hand. The potentials have no explicit long-range electrostatics. PET-MAD's energies favour large dipoles more than r²SCAN's do, so it probably exaggerates differences between layers. The slab's free faces can set its gap. The melt's height is fixed by an assumed volume for each oxide, which the added thickness mostly repeats.", "note": "This is one small glass. Its step scatters from glass to glass by 0.6 to 1.2 V, depending on the layer, so only the mean of many is a prediction. A state's shares are as the DFT code divides it among the atoms, and another division would give other shares.", "zero_of_the_shifts": "The blank only adds HfO₂ to HfO₂, which should shift nothing, yet its vacuum step lies 0.26 ± 0.05 V from that of the stack with no layer, for an unknown cause. So the zero of these shifts is unsure by about that much, and those from the blank were mostly more negative than the measured ones. This layer's mean shift is negative from the blank and positive from the stack with no layer, so the calculation doesn't show which way it moves a threshold.", "threshold_shift_of_all_cells_V": {"mean": -0.103, "standard_error": 0.074, "cells": 126, "mean_from_the_stack_with_no_layer": 0.166}, "r2SCAN": {"vacuum_step_hafnia_less_silica_eV": -2.528, "slab_gap_eV": 3.142, "highest_filled_state_shares": {"O": 0.92, "Si": 0.04, "Hf": 0.0, "Be": 0.03, "Nb": 0.01}, "lowest_empty_state_shares": {"O": 0.34, "Si": 0.01, "Hf": 0.0, "Be": 0.02, "Nb": 0.62}, "threshold_shift_V": 1.105, "largest_force_left_eV_per_angstrom": 0.104, "dopants": {"Be": {"effective_coordination_number": 2.87, "oxygen_bond_angstrom": 1.562, "share_of_its_oxygens_on_Si": 0.67, "share_of_its_oxygens_on_Hf": 0.0}, "Nb": {"effective_coordination_number": 4.16, "oxygen_bond_angstrom": 1.882, "share_of_its_oxygens_on_Si": 0.25, "share_of_its_oxygens_on_Hf": 0.44}}, "Si_O_Si_bridges": 41, "oxygens_on_one_Si": 14, "O_O_bonds": 0}, "structure_from_the_learned_potentials": {"cell_angstrom": [10.5, 10.5, 29.0], "elements": "O O Si O O O O O O Si Si O Si Si Si O O O Si O O O Si O O O Si Si O O Si O O O Si O Si O O Si O O O O O Si O Si O Si Si O O Si Si Si O O O O O Si O O O O Si Si O O O O Hf Hf O Hf O O Hf O Hf O O Hf Hf O Hf O Hf O O O O O O Hf O O O O O Hf O Hf O O Hf Hf O O Hf O O O O O O O O O Hf O O O O Hf O O Hf Hf Hf O O Hf O Hf Hf O O O O O Hf O Be Be O O Nb O O Nb O O Be O O O Be Nb O O O Nb O O", "tags": "1000010001111101010001000001111010010001110111011001110010010001001010101112121211112221212222111111221111212121222121221211221211112222222211221111111111111111111111", "positions_angstrom": [[5.402, 4.454, 10.274], [2.27, 1.735, 8.503], [4.449, 5.534, 6.306], [8.019, 7.15, 5.313], [8.524, 3.012, 6.537], [0.511, 4.497, 10.587], [5.318, 6.712, 5.565], [0.569, 9.319, 8.753], [6.514, 10.289, 7.803], [2.635, 0.693, 9.737], [1.308, 7.565, 12.343], [5.638, 8.67, 9.667], [1.777, 9.351, 16.575], [0.881, 0.278, 12.04], [6.81, 8.898, 8.621], [9.981, 2.141, 16.109], [5.598, 1.404, 5.94], [8.33, 9.051, 9.256], [6.651, 0.181, 6.205], [6.735, 7.722, 7.511], [9.37, 0.597, 7.957], [4.413, 2.015, 13.27], [8.494, 4.187, 7.65], [1.124, 5.967, 8.429], [9.398, 8.479, 7.004], [2.342, 7.92, 7.282], [1.857, 1.486, 6.915], [9.551, 3.817, 10.335], [3.675, 0.976, 10.957], [5.001, 6.633, 14.41], [8.685, 1.501, 12.252], [7.057, 4.287, 8.35], [4.063, 4.549, 12.528], [2.818, 5.676, 6.212], [5.484, 4.293, 8.695], [8.726, 2.546, 13.523], [4.62, 2.615, 6.438], [8.17, 0.663, 5.768], [8.886, 5.684, 7.234], [5.733, 7.94, 11.103], [1.27, 9.203, 12.391], [8.565, 4.843, 11.15], [1.88, 10.378, 6.683], [4.59, 6.799, 11.242], [5.326, 3.925, 14.779], [1.498, 5.613, 9.972], [4.791, 5.529, 7.901], [4.238, 5.239, 11.071], [5.765, 8.98, 12.27], [1.972, 9.331, 7.917], [1.638, 6.504, 6.962], [9.181, 2.364, 10.955], [1.265, 5.887, 18.107], [5.096, 3.452, 13.201], [9.27, 1.555, 6.633], [6.573, 7.714, 5.891], [1.588, 6.987, 10.86], [0.367, 1.914, 6.356], [4.869, 4.063, 5.706], [3.581, 10.011, 13.402], [4.868, 2.918, 8.04], [9.285, 6.987, 6.352], [3.149, 9.836, 8.909], [7.34, 0.674, 12.236], [9.59, 3.572, 8.678], [6.321, 9.27, 5.418], [3.46, 0.89, 12.628], [9.541, 9.507, 8.26], [1.188, 0.527, 10.48], [3.066, 2.214, 6.118], [2.972, 4.993, 10.113], [0.346, 6.641, 5.96], [4.875, 4.38, 19.502], [8.223, 4.438, 19.61], [10.247, 0.477, 19.881], [3.152, 0.711, 22.15], [6.579, 3.187, 19.725], [8.402, 9.802, 21.671], [4.908, 9.401, 19.541], [6.65, 7.397, 23.684], [10.138, 1.592, 17.997], [8.497, 5.738, 18.121], [10.169, 5.407, 20.032], [6.657, 1.666, 18.311], [10.151, 5.958, 22.161], [3.148, 4.584, 23.635], [8.405, 3.294, 23.257], [4.946, 7.68, 18.273], [4.903, 8.545, 23.255], [6.704, 0.444, 20.021], [1.403, 7.074, 21.869], [4.9, 1.829, 21.864], [4.902, 7.076, 21.866], [3.149, 9.834, 23.618], [7.56, 5.754, 13.359], [8.414, 9.604, 19.549], [3.643, 5.068, 17.916], [1.865, 1.286, 12.828], [1.682, 0.209, 17.642], [10.215, 8.34, 19.998], [10.15, 7.396, 23.684], [3.152, 5.957, 22.161], [3.011, 0.437, 19.99], [1.641, 4.486, 19.559], [0.908, 8.42, 17.697], [8.772, 2.906, 18.505], [6.651, 5.961, 22.158], [3.222, 1.752, 18.33], [10.155, 2.144, 23.678], [6.498, 3.495, 12.487], [8.402, 8.548, 23.256], [3.192, 5.776, 20.092], [8.407, 4.553, 21.678], [1.406, 1.828, 21.859], [1.397, 9.8, 21.671], [8.383, 0.422, 18.03], [6.654, 9.84, 23.627], [2.977, 8.423, 19.574], [4.907, 9.801, 21.672], [10.156, 4.586, 23.635], [1.348, 9.619, 19.592], [3.152, 2.141, 23.684], [7.039, 1.95, 16.285], [7.153, 7.413, 16.025], [4.897, 4.55, 21.678], [4.901, 3.293, 23.259], [6.556, 5.73, 19.876], [6.652, 4.587, 23.629], [3.024, 7.075, 18.045], [6.865, 7.064, 18.055], [10.086, 6.97, 18.532], [4.949, 2.927, 17.91], [8.4, 7.077, 21.867], [10.154, 0.709, 22.151], [6.652, 2.147, 23.68], [1.402, 8.544, 23.255], [6.652, 0.711, 22.152], [3.154, 7.394, 23.687], [10.151, 9.838, 23.626], [8.403, 1.828, 21.864], [10.345, 6.949, 12.664], [1.392, 9.604, 15.08], [1.404, 3.293, 23.257], [1.402, 4.549, 21.676], [3.45, 6.5, 14.323], [7.565, 4.492, 12.266], [5.88, 5.379, 16.92], [8.13, 8.653, 13.093], [8.395, 2.793, 15.36], [2.427, 7.406, 13.522], [4.906, 0.394, 18.168], [4.005, 4.111, 16.239], [3.008, 5.39, 15.371], [6.727, 8.465, 19.68], [2.381, 9.204, 13.884], [3.29, 3.153, 19.844], [1.186, 2.744, 18.612], [2.936, 2.639, 16.432], [7.004, 9.758, 12.607], [8.463, 7.075, 12.362], [9.872, 0.421, 12.484], [7.221, 7.178, 10.96], [8.574, 8.24, 18.03], [6.513, 5.948, 15.184], [8.122, 4.567, 15.548], [3.126, 8.463, 16.612]]}, "structure_after_r2SCAN": {"cell_angstrom": [10.5, 10.5, 29.0], "elements": "O O Si O O O O O O Si Si O Si Si Si O O O Si O O O Si O O O Si Si O O Si O O O Si O Si O O Si O O O O O Si O Si O Si Si O O Si Si Si O O O O O Si O O O O Si Si O O O O Hf Hf O Hf O O Hf O Hf O O Hf Hf O Hf O Hf O O O O O O Hf O O O O O Hf O Hf O O Hf Hf O O Hf O O O O O O O O O Hf O O O O Hf O O Hf Hf Hf O O Hf O Hf Hf O O O O O Hf O Be Be O O Nb O O Nb O O Be O O O Be Nb O O O Nb O O", "tags": "1000010001111101010001000001111010010001110111011001110010010001001010101112121211112221212222111111221111212121222121221211221211112222222211221111111111111111111111", "positions_angstrom": [[5.41, 4.446, 10.276], [2.27, 1.735, 8.503], [4.449, 5.534, 6.306], [8.019, 7.15, 5.313], [8.524, 3.012, 6.537], [0.52, 4.499, 10.588], [5.318, 6.712, 5.565], [0.569, 9.319, 8.753], [6.514, 10.289, 7.803], [2.66, 0.696, 9.731], [1.358, 7.525, 12.352], [5.631, 8.676, 9.662], [1.946, 9.326, 16.599], [0.926, 0.235, 12.04], [6.81, 8.898, 8.621], [10.14, 2.192, 16.149], [5.598, 1.404, 5.94], [8.33, 9.049, 9.26], [6.651, 0.181, 6.205], [6.735, 7.722, 7.511], [9.37, 0.597, 7.957], [4.419, 2.034, 13.284], [8.494, 4.187, 7.65], [1.124, 5.967, 8.429], [9.398, 8.479, 7.004], [2.342, 7.92, 7.282], [1.857, 1.486, 6.915], [9.569, 3.809, 10.325], [3.698, 0.996, 10.954], [5.099, 6.626, 14.408], [8.719, 1.434, 12.221], [7.057, 4.287, 8.35], [4.125, 4.562, 12.547], [2.818, 5.676, 6.212], [5.484, 4.293, 8.695], [8.74, 2.395, 13.559], [4.62, 2.615, 6.438], [8.17, 0.663, 5.768], [8.886, 5.684, 7.234], [5.729, 7.92, 11.083], [1.336, 9.167, 12.423], [8.571, 4.843, 11.112], [1.88, 10.378, 6.683], [4.575, 6.792, 11.223], [5.444, 3.926, 14.766], [1.512, 5.604, 9.964], [4.791, 5.529, 7.901], [4.248, 5.229, 11.07], [5.781, 8.943, 12.264], [1.972, 9.331, 7.917], [1.638, 6.504, 6.962], [9.229, 2.366, 10.982], [1.454, 5.88, 18.159], [5.154, 3.444, 13.195], [9.27, 1.555, 6.633], [6.573, 7.714, 5.891], [1.608, 6.981, 10.848], [0.367, 1.914, 6.356], [4.869, 4.063, 5.706], [3.635, 10.015, 13.392], [4.868, 2.918, 8.04], [9.285, 6.987, 6.352], [3.149, 9.836, 8.909], [7.383, 0.598, 12.135], [9.59, 3.572, 8.678], [6.321, 9.27, 5.418], [3.492, 0.893, 12.621], [9.541, 9.507, 8.26], [1.226, 0.49, 10.486], [3.066, 2.214, 6.118], [2.971, 4.958, 10.137], [0.346, 6.641, 5.96], [5.056, 4.357, 19.524], [8.401, 4.425, 19.644], [10.432, 0.443, 19.907], [3.333, 0.67, 22.179], [6.764, 3.162, 19.735], [8.583, 9.762, 21.7], [5.094, 9.371, 19.57], [6.832, 7.357, 23.713], [10.321, 1.578, 18.012], [8.664, 5.712, 18.147], [10.345, 5.391, 20.065], [6.817, 1.638, 18.342], [10.333, 5.918, 22.19], [3.329, 4.544, 23.664], [8.586, 3.253, 23.286], [5.125, 7.659, 18.305], [5.084, 8.505, 23.284], [6.884, 0.408, 20.056], [1.584, 7.034, 21.898], [5.082, 1.789, 21.893], [5.083, 7.036, 21.895], [3.331, 9.794, 23.647], [7.578, 5.727, 13.304], [8.6, 9.576, 19.564], [3.823, 5.054, 17.947], [1.888, 1.258, 12.834], [1.873, 0.187, 17.66], [10.396, 8.303, 20.03], [10.331, 7.356, 23.713], [3.333, 5.917, 22.19], [3.19, 0.411, 20.021], [1.818, 4.457, 19.592], [1.082, 8.417, 17.741], [9.019, 2.887, 18.621], [6.832, 5.92, 22.187], [3.405, 1.742, 18.357], [10.337, 2.104, 23.707], [6.546, 3.443, 12.458], [8.583, 8.508, 23.285], [3.373, 5.741, 20.124], [8.588, 4.512, 21.707], [1.587, 1.788, 21.888], [1.578, 9.76, 21.7], [8.568, 0.408, 18.061], [6.835, 9.8, 23.656], [3.158, 8.396, 19.611], [5.088, 9.761, 21.701], [10.338, 4.546, 23.664], [1.535, 9.595, 19.617], [3.333, 2.1, 23.713], [7.221, 1.986, 16.353], [7.292, 7.4, 16.023], [5.079, 4.51, 21.708], [5.082, 3.253, 23.288], [6.719, 5.704, 19.907], [6.834, 4.547, 23.658], [3.216, 7.058, 18.071], [7.041, 7.042, 18.039], [10.262, 6.948, 18.557], [5.119, 2.904, 17.94], [8.582, 7.037, 21.896], [10.335, 0.669, 22.18], [6.833, 2.106, 23.709], [1.583, 8.504, 23.284], [6.833, 0.671, 22.181], [3.336, 7.354, 23.716], [10.332, 9.798, 23.655], [8.584, 1.788, 21.893], [10.388, 6.926, 12.677], [1.512, 9.532, 15.112], [1.586, 3.253, 23.286], [1.583, 4.509, 21.705], [3.547, 6.46, 14.305], [7.548, 4.496, 12.201], [6.028, 5.353, 16.906], [8.16, 8.585, 13.037], [8.55, 2.797, 15.371], [2.498, 7.342, 13.508], [5.092, 0.366, 18.203], [4.157, 4.112, 16.259], [3.134, 5.368, 15.392], [6.914, 8.439, 19.688], [2.45, 9.188, 13.867], [3.474, 3.132, 19.876], [1.375, 2.718, 18.651], [3.106, 2.628, 16.474], [7.04, 9.698, 12.553], [8.506, 7.022, 12.282], [9.906, 0.352, 12.444], [7.2, 7.14, 10.933], [8.759, 8.219, 18.043], [6.627, 5.949, 15.155], [8.25, 4.574, 15.493], [3.303, 8.453, 16.645]]}, "run_times": ["melt and quench of 2 cells with the learned potential PET-MAD, 64 runs (166 atoms): 3,505 to 8,430 s each on 4 vCPUs (AMD EPYC).", "r²SCAN relaxation, 128 runs (166 atoms): 115 to 928 s each on 16 vCPUs (AMD EPYC, Intel Xeon).", "HSE06 single point, 4 runs (166 atoms): 408 to 660 s each on 16 vCPUs (AMD EPYC, Intel Xeon)."]}